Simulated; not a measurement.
{"formula": "YNiCu11", "space_group": "C2/m", "property": "electric field gradients and quadrupole couplings", "method": {"name": "r²SCAN", "program": "our DFT code", "known_error": "In our tests on 74 crystals, 83 quadrupole couplings of various elements lay typically 10% from the measured ones, and within 25% four times in five, though small ones can be far off."}, "notes": ["The gradients are for atoms at rest. Vzz is the tensor's principal value of largest size. A coupling is the size of eQVzz/h, for the isotope's tabulated quadrupole moment Q (Stone, IAEA, INDC(NDS)-0833, 2021). A site's number counts its element's sites in the structure's order.", "The gradient at Ni is less sure than the known error says. In our repeats of gradients over 0.3 × 10²¹ V/m² that passed our other checks, our DFT code's and VASP's sizes differed by over a quarter at 17 of 48 sites of Ni and 12 of 44 of Ir, against 4% of all others."], "caution": "Some of these results are doubtful; see the notes after them.", "values": {"sites": {"Y": {"Vzz_1e21_V_per_m2": -1.4, "asymmetry": 0.97}, "Ni": {"Vzz_1e21_V_per_m2": 2.8, "asymmetry": 0.99, "isotope": "61Ni", "quadrupole_coupling_size_MHz": 11.0, "highest_NQR_line_MHz": 6.32}, "Cu1": {"Vzz_1e21_V_per_m2": -4.12, "asymmetry": 0.69, "Vzz_axis": "at 20° to its shortest bond (to Ni)", "isotope": "63Cu", "quadrupole_coupling_size_MHz": 21.9, "highest_NQR_line_MHz": 11.8}, "Cu2": {"Vzz_1e21_V_per_m2": -3.53, "asymmetry": 0.82, "Vzz_axis": "at 26° to its shortest bond (to Cu)", "isotope": "63Cu", "quadrupole_coupling_size_MHz": 18.8, "highest_NQR_line_MHz": 10.4}, "Cu3": {"Vzz_1e21_V_per_m2": -4.04, "asymmetry": 0.09, "Vzz_axis": "at 34° to its shortest bond (to Cu)", "isotope": "63Cu", "quadrupole_coupling_size_MHz": 21.5, "highest_NQR_line_MHz": 10.8}, "Cu4": {"Vzz_1e21_V_per_m2": 2.82, "asymmetry": 0.75, "Vzz_axis": "towards a neighbouring Cu", "isotope": "63Cu", "quadrupole_coupling_size_MHz": 15.0, "highest_NQR_line_MHz": 8.18}}}, "structure": {"cell": {"a": 4.776, "b": 11.832, "c": 6.327, "beta": 111.51}, "sites": [["Y", "2a", 0, 0, 0], ["Ni", "2c", 0, 0, 0.5], ["Cu", "2d", 0, 0.5, 0.5], ["Cu", "4e", 0.25, 0.25, 0], ["Cu", "8j", 0.1127, 0.3883, 0.2247], ["Cu", "8j", 0.1711, 0.1764, 0.3569]], "relaxed_in": "r²SCAN", "starting_structure": "a calculated one from the Alexandria database"}, "ground_state": {"method": "r²SCAN", "program": "our DFT code", "energy_above_hull_meV_per_atom": 22, "magnetic_order": "none"}, "notes_on_the_results": {"notes": ["By Löwdin's projections, Cu1's d orbitals hold 9.77 electrons, and dxy + dx²−y² − (dxz + dyz)/2 − dz² is +0.02, with z along the axis of Vzz; Cu2's d orbitals hold 9.78 electrons, and dxy + dx²−y² − (dxz + dyz)/2 − dz² is +0.01, with z along the axis of Vzz; Cu3's d orbitals hold 9.77 electrons, and dxy + dx²−y² − (dxz + dyz)/2 − dz² is +0.02, with z along the axis of Vzz. These counts move charge from anions to cations, so they compare only between sites with like neighbours, and to about 0.03 electron. A positive imbalance makes Vzz more positive, but uneven p orbitals, which aren't counted, often outweigh it.", "At Y and Ni, a coarser mesh of k-points may change the gradient by up to a quarter, or by 0.04 × 10²¹ V/m² where it is small.", "Where the asymmetry is near 1, Vzz's sign and axis say little."]}, "run_times": {"this_property": ["Our DFT code, r²SCAN single point with electric field gradients, 2 runs (13 atoms): 30 s (640 k-points) and 52 s (1,176 k-points) on 16 vCPUs (AMD EPYC).", "Our DFT code, r²SCAN single point (13 atoms, 640 k-points): 44 s on 16 vCPUs (AMD EPYC).", "Together these used 34 vCPU-minutes."]}}